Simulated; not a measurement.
{"formula": "Nb3AuN", "space_group": "Cmcm", "property": "orbital make-up of the electronic states", "method": {"name": "r²SCAN, with Löwdin's projections of the states", "program": "our DFT code", "known_error": "In our tests on 61 crystals, our DFT code and VASP agreed within 0.05 eV on a centre and 1 point on a share nine times in ten, but another choice of orbitals often changes a share by 10 to 60% of itself, and typically moves a centre by 0.1 eV, or by 0.3 for an early metal's d and 0.7 for a metal's p."}, "notes": ["Our DFT code projects the states on free atoms' orbitals, made orthogonal by Löwdin's method, and our own script averages over energy, so counts and shares are approximate.", "A shell's centre is the mean energy of the middle 80% of its filled states, over all its element's atoms, and its marks are the means around their 10% and 90% points. Its count includes its share of the bonds, so a formally empty shell has one too.", "What a shell has below the lowest energy that is counted, as in the 2s bands of N, O and F, is left out, so its count can be short.", "Energies are from the Fermi level, and states are counted down to −12 eV. A shell may have gaps between its marks, so its centre is a mean and needn't be a level. Weight in a distant band can pull a mark far out, and the centre too.", "Densities of states are of both spins, and are converged to about 5%, except beside narrow peaks and in dips. Those at the Fermi level are averaged over about 0.1 eV, so beside a steep edge they take in its tail.", "The rest of the states lies in shells that aren't named, such as most elements' outer s, or in no orbital, as between the atoms. Most metals' empty p shells aren't projected on, so their neighbours' counts and shares take in part of that weight.", "These states are calculated without spin–orbit coupling, which would split Au 5d."], "values": {"filled_shells": {"Nb 4d": {"electrons_per_atom": 4.0, "centre_eV": -2.58, "lower_mark_eV": -6.4, "upper_mark_eV": -0.4}, "Au 5d": {"electrons_per_atom": 9.4, "centre_eV": -5.39, "lower_mark_eV": -6.1, "upper_mark_eV": -3.6}, "N 2p": {"electrons_per_atom": 4.0, "centre_eV": -6.19, "lower_mark_eV": -7.3, "upper_mark_eV": -4.3}}, "states_at_the_fermi_level_per_eV_per_atom": 0.61, "mean_states_per_eV_per_atom_in_ranges_from_the_fermi_level": {"−1.5 to 0 eV": 0.7, "−0.3 to 0 eV": 0.65, "0 to 0.3 eV": 0.54, "0 to 1.5 eV": 0.62}, "shares_at_the_fermi_level_percent": {"Nb 4d": 84, "Au 5d": 5, "N 2p": 2, "the rest": 9}, "states_at_the_fermi_level_per_eV_per_atom_of_its_element": {"Nb 4d": 0.86, "Au 5d": 0.15, "N 2p": 0.055}}, "structure": {"cell": {"a": 3.192, "b": 10.945, "c": 8.769}, "sites": [["Nb", "4c", 0, 0.0305, 0.25], ["Nb", "8f", 0, 0.375, 0.033], ["Au", "4c", 0, 0.751, 0.25], ["N", "4a", 0, 0, 0]], "relaxed_in": "r²SCAN", "starting_structure": "a calculated one from the Alexandria database"}, "ground_state": {"method": "r²SCAN", "program": "our DFT code", "energy_above_hull_meV_per_atom": 56, "magnetic_order": "none"}, "notes_on_the_results": {"notes": ["Within 1.5 eV of the Fermi level the density of states, per eV and atom and averaged over about 0.1 eV, is highest (1.02) at −0.60 eV. It stays above half of that from −0.97 to +0.23 eV. Within 1.5 eV of the Fermi level it is lowest (0.46) at +0.50 eV."]}, "run_times": {"this_property": ["Our DFT code, r²SCAN single point with density of states (10 atoms, 576 k-points, 3,528-point k-mesh for the density of states): 27 s on 16 vCPUs (AMD EPYC)."]}}